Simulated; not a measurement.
{"formula": "CaLaGa3O7", "space_group": "Cmm2", "property": "elastic stiffness", "method": {"name": "r²SCAN, from the stresses under small strains with the atoms relaxed, at 0 K", "program": "dft", "known_error": "In our tests of r²SCAN on semiconductors and insulators without moments, the bulk modulus was typically 6% from the measured one (167 crystals), and the shear modulus 4%, mostly too high (57)."}, "notes": ["The remaining notes are on the crystal's structure and ground state.", "The gap in r²SCAN is typically 20 to 30% too narrow, by our tests."], "caution": "Some of these results are doubtful; see the notes after them.", "values": {"bulk_modulus_GPa": null, "shear_modulus_GPa": null, "young_modulus_GPa": null, "poisson_ratio": null, "elastically_stable": null, "elastic_constants_GPa": null, "density_g_per_cm3": 4.99}, "structure": {"cell": {"a": 11.117, "b": 11.372, "c": 5.267}, "sites": [["Ca", "4d", 0.1589, 0, 0], ["La", "4e", 0, 0.3357, 0.0256], ["Ga", "4c", 0.25, 0.25, 0.5288], ["Ga", "4d", 0.3514, 0, 0.5524], ["Ga", "4e", 0, 0.14, 0.4822], ["O", "2a", 0, 0, 0.3125], ["O", "2b", 0, 0.5, 0.7105], ["O", "4d", 0.3608, 0, 0.2108], ["O", "4e", 0, 0.1399, 0.8239], ["O", "8f", 0.124, 0.2179, 0.3166], ["O", "8f", 0.2139, 0.3756, 0.733]], "relaxed_in": "r²SCAN", "starting_structure": "a calculated one from the Materials Project"}, "ground_state": {"method": "r²SCAN", "program": "dft", "energy_above_hull_meV_per_atom": 2, "magnetic_order": "none"}, "notes_on_the_results": {"notes": ["A strain of about 1% moves atoms by up to 0.20 Å, too far for the stresses to be taken as linear in it, so there are no reliable elastic constants. The crystal is very soft along that motion, or unstable. Atoms of the site Ca move furthest, one of them roughly along b, under the strain ε₃ = +1%, ε₆ = −1.5% (x along a and y in the plane of a and b).", "A linear fit to the stresses all the same gives, in GPa, C₁₁ = 180, C₁₂ = 66.5, C₁₃ = 58.2, C₂₂ = 212, C₂₃ = 71.1, C₃₃ = 185, C₄₄ = 35.9, C₅₅ = 33.7, C₆₆ = 27.0 (atoms relaxed under strains of about 1%, x along a and y in the plane of a and b). Hill's mean of those gives a bulk modulus of 107 GPa and a shear modulus of 42.1 GPa. These numbers may be far off, and don't count as results."]}, "run_times": {"this_property": ["r²SCAN relaxation in a fixed cell for the elastic constants, 5 runs (24 atoms, 54 k-points): from 29 s (6 steps) to 47 s (8 steps) on 16 vCPUs (AMD EPYC), summing to 2.9 min.", "r²SCAN relaxation in a fixed cell for the elastic constants (24 atoms, 54 k-points, 5 steps): 94 s on 4 vCPUs (Intel Xeon 6975P-C).", "Together these used 52 vCPU-minutes."]}}